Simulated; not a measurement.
{"formula": "Rb2TeSe2", "space_group": "Cmc2_1", "property": "band gap under pressure", "method": {"name": "r²SCAN+rVV10, from cells of slightly less and more volume with the shape and atoms relaxed, at 0 K", "program": "dft", "known_error": "In our tests of r²SCAN on nine mostly stiff crystals without moments, the gap's dE/d ln V was on average 1.0 eV from the measured one and its dE/dP 7 meV per GPa, though a soft crystal's error per GPa can be many times that."}, "notes": ["The slopes leave out spin–orbit coupling, which can change them.", "The remaining notes are on the crystal's structure and ground state.", "Without spin–orbit coupling, a narrow gap in r²SCAN+rVV10 of a compound of Sb, Te, Hg or Tl can be too wide as well as too narrow."], "caution": "Some of these results are doubtful; see the notes after them.", "structure": {"cell": {"a": 7.917, "b": 10.927, "c": 7.972}, "sites": [["Rb", "4a", 0, 0.0767, 0], ["Rb", "4a", 0, 0.3996, 0.2], ["Te", "4a", 0, 0.279, 0.6419], ["Se", "8b", 0.2544, 0.1609, 0.3386]], "relaxed_in": "r²SCAN+rVV10", "starting_structure": "a calculated one from the Materials Cloud three-dimensional crystals database, as copied in the data set Massive Atomic Diversity"}, "values": {"gap_slope_with_pressure_meV_per_GPa": -9.7, "gap_slope_with_log_volume_eV": 0.18, "least_direct_gap_slope_with_log_volume_eV": -0.47, "hydrostatic_bulk_modulus_GPa": 18.3}, "ground_state": {"method": "r²SCAN+rVV10", "program": "dft", "energy_above_hull_meV_per_atom": 0, "band_gap_eV": 1.03, "band_gap_with_spin_orbit_eV": 0.98, "magnetic_order": "none"}, "notes_on_the_results": {"notes": ["With 2% less and more volume (steps of 0.02 in ln V), and the shape and atoms relaxed, the pressure changes by +0.38 and −0.35 GPa, which is a bulk modulus of 18.3 GPa. Each 1% of volume changes a by 0.29%, b by 0.35% and c by 0.37%.", "The r²SCAN+rVV10 gap changes by −4 meV when squeezed and by +3 meV when stretched, so dE/d ln V is 0.18 eV and dE/dP is −9.7 meV per GPa.", "The least direct gap changes by +10 meV when squeezed and by −9 meV when stretched, so its dE/d ln V is −0.47 eV and its dE/dP is 25.8 meV per GPa.", "A slope of under 1 eV in the volume is within the method's error, so even its sign is unsure."]}, "run_times": {"this_property": ["r²SCAN+rVV10 relaxation in a fixed cell, 6 runs (10 atoms, 128 k-points): from 12 s (1 step) to 27 s (5 steps) on 16 vCPUs (AMD EPYC), summing to 1.9 min.", "r²SCAN+rVV10 single point with band energies, 2 runs (10 atoms, 32 k-points, bands at 38 k-points): 19 to 21 s each on 4 vCPUs (AMD EPYC).", "r²SCAN+rVV10 single point with band energies (10 atoms, 36 k-points, bands at 37 k-points): 11 s on 16 vCPUs (AMD EPYC).", "Together these used 37 vCPU-minutes."]}}